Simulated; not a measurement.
{"formula": "TmIr", "space_group": "Pm-3m", "property": "magnetic ground state among collinear orders", "method": {"name": "r²SCAN", "program": "our DFT code", "known_error": "On metals with no moment on V to Ni or in an f shell in our tests, it told rightly whether a magnet has a net moment or is an antiferromagnet in 4 of 7, gave moments to 7 of 18 that have no magnetic order, and made weak magnets' moments several times too large. Its competing phases and elements may have used one too. Put on one zero, their energies agreed within 0.13 meV per atom in nine of ten, but about one magnetic run in fifty ended in another state."}, "notes": ["The moments are spins alone, and a site's is that within a sphere whose radius is about 0.4 of its atom's shortest bond.", "The values with spin–orbit coupling rest on a further run, with no atom moved and the spins started along c. All the others leave it out. That run, and the one without it on the same k-points, are VASP's in r²SCAN, since our DFT code can't add it with our PAW files that hold 4f electrons in the core. VASP's hold them there too.", "The polarisation is averaged over about 0.1 eV.", "Tm is calculated as trivalent, with its 4f electrons held in the core, so their moment and levels are left out. Its PAW file is pslibrary's, regenerated with an added f projector that was set by agreement with VASP.", "The ground state's values with spin–orbit coupling are our DFT code's without it, plus the changes that VASP finds in r²SCAN, since our DFT code can't add it with our PAW files that hold 4f electrons in the core."], "caution": "Some of these results are doubtful; see the notes after them.", "values": {"magnetic_order_without_4f_moments": "ferromagnetic", "kind_of_order_is_decided_in_this_method": false, "net_moment_without_4f_moments_μB_per_formula_unit": 0.05, "magnetisation_without_4f_moments_T": 0.016, "site_moments_without_4f_moments_μB": {"Ir": 0.08}, "spin_polarisation_at_fermi_level_percent_without_4f_moments": 22, "with_spin_orbit": {"sizes_of_spin_moments_without_4f_moments_μB": {"Ir": 0.16}, "net_spin_moment_without_4f_moments_μB_per_formula_unit": 0.11}, "without_it_on_the_same_k_points": {"sizes_of_spin_moments_without_4f_moments_μB": {"Ir": 0.19}, "net_spin_moment_without_4f_moments_μB_per_formula_unit": 0.13}, "list_of_orders": [{"order": "parallel spins", "energy_meV_per_magnetic_atom": 0}, {"order": "no moments", "energy_meV_per_magnetic_atom": 0.8}]}, "structure": {"cell": {"a": 3.353}, "sites": [["Tm", "1a", 0, 0, 0], ["Ir", "1b", 0.5, 0.5, 0.5]], "relaxed_in": "r²SCAN", "starting_structure": "a measured one from the Crystallography Open Database"}, "ground_state": {"method": "r²SCAN", "program": "our DFT code", "energy_above_hull_meV_per_atom": 0}, "notes_on_the_results": {"notes": ["By their coarse meshes of k-points, the list's energies can be several meV off.", "The magnetic order is undecided, since no order with opposed spins was tried. The values are for parallel spins. DFT often gives a metal weak moments, outside its 4f shells, that the real one lacks, so this one's may not be real.", "This is the lowest state found from two collinear starts. The list's distances and energies, per Ir, are from rougher runs with fewer k-points, on the structure relaxed from parallel spins. With the two compared states relaxed and with the full k-points, the best other state lies 0.7 meV per Ir higher.", "Its states at the Fermi level have no value with spin–orbit coupling, since the ground state and the further runs with it and without it don't all have the same net moment, which may or may not be the coupling's doing."]}}